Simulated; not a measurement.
{"formula": "Cd2TeSe", "space_group": "P-4m2", "property": "core-level binding energy in X-ray photoemission", "of": {"line": "Te 3d5/2"}, "method": {"name": "HSE06 without the valence electrons' spin–orbit coupling, with a core electron taken out of one atom in a supercell of 32 atoms, and the valence electrons relaxed (ΔSCF)", "program": "dft", "known_error": "In our tests without moments, this calculation in HSE06 put 15 measured lines of elements past Ti too low by 0.4 to 2.8 eV, so only differences between one element's crystals should be set against measurements."}, "notes": ["The hole leaves the supercell charged. The DFT code adds 0.29 eV for its periodic images, with the electrons' permittivity of 7.1 that it gives in r²SCAN.", "Counted from the valence band's top, an energy tells as much of that top as of the atom's charge, and a spectrum that is counted from the Fermi level would lie higher.", "If the valence band's top is mainly of the p states of Te, spin–orbit coupling would raise it, and the energy with it, by tenths of an eV.", "The energies are the calculation's own, with no measured line to set their scale. In the supercell, the DFT code's search for a lower state of the electrons was off. Satellites, vibrations and surfaces are left out.", "The remaining notes are on the crystal's structure and ground state.", "Without spin–orbit coupling, a narrow gap in r²SCAN+rVV10 of a compound of Sb, Te, Hg or Tl can be too wide as well as too narrow.", "With spin–orbit coupling a gap in r²SCAN+rVV10 is usually too narrow, so it needn't be nearer the real one than the gap without."], "structure": {"cell": {"a": 4.47, "c": 6.284}, "sites": [["Cd", "2g", 0, 0.5, 0.2679], ["Te", "1a", 0, 0, 0], ["Se", "1c", 0.5, 0.5, 0.5]], "relaxed_in": "r²SCAN+rVV10", "starting_structure": "a calculated one from the Materials Project"}, "values": {"binding_energy_from_the_valence_band_top_eV": 568.7, "counted_from": "the valence band's top"}, "ground_state": {"method": "r²SCAN+rVV10", "program": "dft", "energy_above_hull_meV_per_atom": 15, "magnetic_order": "none"}, "notes_on_the_results": {"notes": ["The same calculation in plain r²SCAN gives 571.65 eV. Part of that difference is the core's own, and alike in all of the element's crystals."]}, "run_times": {"this_property": ["HSE06 single point (4 atoms, 64 k-points): 14 s on 16 vCPUs (AMD EPYC).", "r²SCAN DFPT permittivity and Born charges with their ground state (4 atoms, 256 k-points, 864-point k-mesh for the density and further k-points of its own for the field's response): 53 s on 4 vCPUs (AMD EPYC).", "pydefect, image-charge correction: 2 s on 4 vCPUs (AMD EPYC).", "HSE06 ΔSCF core-level binding energy from a ground state and a spin-polarised core-hole run (32 atoms, 2×2×2 k-mesh): 9.8 min on 32 vCPUs (AMD EPYC).", "r²SCAN+rVV10 single point (4 atoms, 64 k-points): 6 s on 4 vCPUs (AMD EPYC).", "r²SCAN single point (4 atoms, 64 k-points): 7 s on 4 vCPUs (AMD EPYC).", "r²SCAN ΔSCF core-level binding energy from a ground state and a spin-polarised core-hole run (32 atoms, 2×2×2 k-mesh): 46 s on 16 vCPUs (AMD EPYC).", "Together these used 5.6 vCPU-hours."]}}